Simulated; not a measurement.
{"material": "amorphous Si₉₅Zr₅ oxide", "nominal_atomic_percent": {"O": 66.67, "Si": 31.67, "Zr": 1.67}, "how_its_cells_were_made": "The learned potential PET-MAD-S 1.6 cooled 6 melts of about 99 atoms (starting temperature 4400 to 4500 K) at 96 to 99 K/ps, with its pressure corrected to DFT's, to 45% of their starting temperature, and then to 300 K in a few ps. VASP, in r²SCAN+rVV10 without spin, then relaxed each glass's atoms and volume at 0 K. Springs kept the hot anions from pairing. So fast a quench leaves more disorder than a real glass has, and the composition may really crystallise or unmix.", "cells": 6, "density": {"method": "The volume that VASP's r²SCAN+rVV10 gave after the learned potential's quench.", "known_error": "It was 4% from the measured density (root mean square) in 45 oxide glasses and dense films.", "g_per_cm3": 2.35}, "thermal_conductivity": {"method": "Calculated by the harmonic theory of Allen and Feldman, in r²SCAN+rVV10 without spin, by our plane-wave PAW DFT code. That relaxed each cell's atoms again at its volume, to 0.003 eV/Å, and found its force constants by perturbation theory, at 500 eV and Γ. They were interpolated to 4×4×4 wavevectors, with the long-ranged forces of the Born charges. A mode's diffusivity sums its couplings to the others by the heat flux, and we gave that sum's delta function a Gaussian's standard deviation of 1.5 meV, which is four spacings of the lower half of the modes. The modes have Bose–Einstein statistics, and the structure is frozen at every temperature. Anharmonicity, the long free paths of sound waves, any electrons' heat and a film's interfaces are left out.", "known_error": "It usually reads low, and it failed its check on films. For about 55 bulk oxide glasses at room temperature, it gave a median 0.8 of the measured value, and 0.65 to 1.1 for eight in ten. About a quarter of those were measured as diffusivities, which we multiplied by our own heat capacities. For 19 oxide and nitride films the median was 0.8 too, but that range was 0.5 to 1.6, and it predicted the changes between one laboratory's films no better than assuming none. In–Zn and In–Ga–Zn oxides read 0.45 to 0.75, and no oxide of Hf or Zr could be checked. Other temperatures are nearly unchecked, and the cold values can be much lower still, as Si₃N₄'s was at 100 K.", "numerical_tests": "In tests on three to fourteen oxide cells each, other k-points, a higher cutoff or HSE06 moved the value at 300 K by under 2%. Twice the atoms moved Al₂O₃'s by 2%, and SiO₂'s by −1 ± 8%. VASP's force constants, with our own sum, agreed within 3% in two cells.", "cautions": ["Some of these results are doubtful; see the notes after them."], "at_300_k_w_per_m_k": 0.883, "its_standard_error_over_the_cells": 0.02, "by_cell_at_300_k_w_per_m_k": {"1": 0.862, "2": 0.839, "3": 0.921, "4": 0.863, "5": 0.947, "6": 0.869}, "thermal_diffusivity_at_300_k_mm2_per_s": 0.533, "by_temperature_w_per_m_k": {"100 K": 0.443, "150 K": 0.614, "200 K": 0.732, "250 K": 0.818, "300 K": 0.883, "400 K": 0.974, "500 K": 1.03, "600 K": 1.07}, "notes_on_the_results": {"cautions": ["In cell 3, some interpolated modes away from Γ are imaginary, and are left out."]}}, "minimum_thermal_conductivity": {"method": "Cahill and Pohl's formula, for comparison, with the speeds of sound from Voigt's averages of VASP's r²SCAN+rVV10 elastic constants. For those a learned potential proposed how the ions follow a strain.", "known_error": "For about 75 oxides and nitrides, the value at 300 K was a median 1.0 times the measured one, and 0.7 to 1.6 for eight in ten. Such cells' Young's moduli average about a fifth under the measured ones, so the speeds are probably a tenth low.", "longitudinal_and_transverse_speeds_km_per_s": [5.69, 3.4], "at_300_k_w_per_m_k": 1.0, "at_high_temperature_w_per_m_k": 1.1}, "thermodynamics": {"method": "Our harmonic sums over the same r²SCAN+rVV10 modes of our DFT code, at constant volume.", "known_error": "They weren't checked against measurements. They leave out anharmonicity, expansion, the glass transition and the configurational entropy.", "heat_capacity_j_per_g_k": {"100 K": 0.25, "150 K": 0.394, "200 K": 0.516, "250 K": 0.618, "300 K": 0.705, "400 K": 0.837, "500 K": 0.927, "600 K": 0.989}, "vibrational_entropy_at_300_k_j_per_k_and_mole_of_atoms": 14.2, "zero_point_energy_mev_per_atom": 103.0}, "vibrations": {"method": "Our sums over the same harmonic r²SCAN+rVV10 modes and Allen–Feldman diffusivities of our DFT code, with the cells pooled. A participation ratio is 1 where all atoms share a mode's energy equally.", "known_error": "They weren't checked against measurements. In four cells of various glasses, VASP's wavenumbers agreed within about 5 cm⁻¹ (root mean square). So small a cell describes the lowest band poorly, and overstates a localised mode's participation ratio.", "columns": ["per cent of the modes", "their mean diffusivity in mm²/s", "per cent of the conductivity at 300 K", "their mean participation ratio at Γ", "per cent of the infrared intensity at Γ, by the Born charges of every cell"], "by_wavenumber_per_cm": {"0 to 100": [6.2, 0.972, 18.8, 0.45, 0.0], "100 to 200": [11.2, 0.807, 27.1, 0.5, 0.3], "200 to 300": [11.8, 0.607, 20.1, 0.48, 0.9], "300 to 400": [13.5, 0.45, 15.2, 0.48, 4.0], "400 to 500": [11.7, 0.331, 8.5, 0.47, 10.8], "500 to 600": [5.6, 0.252, 2.6, 0.37, 3.1], "600 to 700": [5.0, 0.324, 2.4, 0.35, 2.6], "700 to 800": [6.4, 0.301, 2.3, 0.29, 4.0], "800 to 900": [6.9, 0.157, 1.1, 0.23, 6.0], "900 to 1000": [4.2, 0.08, 0.2, 0.1, 16.6], "1000 to 1100": [8.4, 0.184, 0.8, 0.21, 36.5], "1100 to 1200": [6.8, 0.282, 0.7, 0.23, 12.3], "1200 to 1300": [2.4, 0.221, 0.2, 0.1, 2.8], "1300 to 1400": [0.1, 0.035, 0.0, 0.02, 0.1]}}, "dielectric_response": {"method": "Perturbation theory in r²SCAN+rVV10 by our DFT code, on a shifted 2×2×2 mesh, with the ions' part from the harmonic modes at Γ. One soft mode can dominate that part in a cell, so these are medians over every cell.", "known_error": "These weren't themselves checked against measurements. In 356 oxide cells both constants were a median 2% above those of a method in VASP, whose static constant erred by about 25% against measured oxides. That one was 1.6 to 1.8 times too high for five of nine films with much La or Zr, and only 0.4 to 0.6 of the four highest measured constants, those of Nb₂O₅, SrTa₂O₆, LaLuO₃ and a bismuth borate.", "electronic_dielectric_constant": 2.25, "static_dielectric_constant": 4.23, "mean_born_charges_e": {"O": -1.64, "Si": 3.24, "Zr": 4.16}}, "run_times": ["r²SCAN+rVV10 relaxation, perturbation theory with a field and Allen–Feldman sums in our DFT code, 6 runs (99 atoms): 348 to 656 s each on 16 vCPUs (AMD EPYC)."]}